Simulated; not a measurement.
{"material": "amorphous Fe₇₀P₁₈Si₇B₅", "nominal_atomic_percent": {"B": 5.0, "Fe": 70.0, "P": 18.0, "Si": 7.0}, "how_its_cells_were_made": "The learned potential PET-OMat-S 1.0 cooled 4 melts of about 100 atoms (starting temperature 2300 to 2400 K) at 63 to 66 K/ps, with its pressure corrected to DFT's, to 45% of their starting temperature, and then to 300 K in a few ps. VASP, in r²SCAN at one k-point, with collinear spin from a ferromagnetic start, then relaxed each glass's atoms and volume at 0 K. So fast a quench leaves more disorder than a real glass has, and the composition may really crystallise or unmix.", "cell": "Number 4 of 4. One cell's values scatter about the glass's.", "atoms_in_the_cell": {"B": 5, "Fe": 72, "P": 19, "Si": 7}, "structure": {"method": "A learned potential's quench, relaxed in r²SCAN by VASP.", "cubic_cell_side_angstrom": 10.589, "positions_angstrom": {"B": [[6.5, 5.71, 3.76], [1.58, 3.98, 0.13], [4.72, 1.37, 10.25], [1.89, 8.48, 3.25], [5.14, 2.94, 6.19]], "Fe": [[4.19, 8.39, 2.58], [2.09, 2.14, 4.24], [10.19, 10.55, 10.13], [4.04, 8.27, 7.02], [6.27, 0.68, 8.96], [8.6, 9.88, 8.07], [6.18, 9.21, 7.25], [2.98, 8.35, 10.46], [6.4, 3.02, 10.24], [7.2, 8.0, 9.5], [3.55, 0.09, 0.91], [1.28, 3.67, 6.24], [0.09, 0.76, 3.46], [9.27, 9.32, 3.28], [4.56, 6.54, 0.71], [10.16, 5.19, 5.43], [1.52, 7.19, 8.69], [2.75, 10.34, 3.63], [7.92, 6.39, 5.51], [6.4, 5.1, 1.63], [9.04, 8.58, 0.92], [5.72, 3.69, 3.63], [6.06, 4.83, 5.69], [4.43, 1.64, 4.53], [0.04, 5.19, 9.7], [1.66, 4.79, 3.67], [3.62, 4.16, 5.4], [6.72, 2.9, 7.72], [9.93, 3.39, 7.75], [8.88, 2.32, 3.12], [7.86, 8.94, 5.36], [1.68, 1.54, 8.3], [8.46, 1.7, 9.64], [8.77, 6.21, 0.35], [8.48, 0.24, 1.75], [6.01, 6.62, 7.47], [6.94, 2.32, 5.3], [3.26, 8.14, 4.76], [0.63, 1.24, 5.97], [2.74, 10.47, 6.12], [10.22, 7.51, 6.72], [6.47, 5.55, 9.7], [8.6, 5.73, 7.93], [2.26, 4.12, 8.53], [7.95, 7.02, 3.02], [6.76, 9.19, 2.81], [2.4, 6.91, 2.05], [0.72, 9.42, 4.8], [4.28, 2.38, 8.5], [2.74, 2.25, 10.52], [0.18, 2.71, 9.9], [0.92, 3.02, 1.96], [4.37, 5.83, 3.36], [0.66, 5.33, 1.38], [10.57, 7.44, 2.57], [3.88, 6.26, 8.86], [2.3, 6.01, 6.55], [1.02, 9.58, 1.71], [6.53, 1.24, 3.21], [3.87, 10.47, 8.84], [5.45, 9.08, 0.54], [1.24, 6.91, 4.58], [8.98, 3.7, 1.08], [5.22, 9.83, 4.91], [6.27, 0.74, 0.84], [0.67, 9.73, 8.05], [5.87, 7.51, 4.56], [4.74, 2.6, 1.45], [3.11, 4.51, 1.44], [8.1, 4.4, 3.91], [9.72, 7.87, 9.1], [5.03, 0.85, 6.78]], "P": [[0.03, 3.17, 4.31], [9.95, 1.1, 7.96], [9.41, 5.41, 2.47], [3.54, 3.48, 3.26], [4.86, 10.58, 2.66], [4.33, 6.32, 5.74], [1.83, 10.33, 10.04], [6.78, 7.33, 1.11], [8.04, 7.81, 7.4], [4.96, 8.2, 9.08], [9.62, 7.55, 4.6], [7.04, 2.86, 1.86], [0.34, 5.5, 7.56], [3.02, 2.17, 6.45], [2.04, 1.18, 2.11], [7.82, 10.05, 10.22], [8.25, 0.46, 4.33], [10.06, 1.6, 1.13], [2.34, 5.94, 10.42]], "Si": [[8.4, 4.08, 9.47], [0.58, 7.56, 0.29], [7.4, 0.58, 6.68], [4.74, 4.54, 7.64], [1.77, 8.33, 6.6], [8.25, 4.06, 6.21], [4.45, 4.26, 10.17]]}}, "density": {"method": "The volume that VASP's r²SCAN gave after the learned potential's quench.", "known_error": "Against 31 measured amorphous metals it was 3% high on average, and its root-mean-square error in a change was 9%.", "g_per_cm3": 6.8}}